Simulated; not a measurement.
{"formula": "FeCr2O4", "space_group": "I4_1/amd", "property": "lattice thermal conductivity", "of": {"temperature_K": 600}, "method": {"name": "the phonons' Boltzmann equation with three-phonon, four-phonon and isotope scattering but none by spins, and wave-like tunnelling between branches, on forces from r²SCAN+U", "program": "The DFT code, phono3py 4.13 and FourPhonon 1.3, with our own scripts for the force constants", "known_error": "In our test of r²SCAN near 300 K on 44 crystals that are bonded in three dimensions, it lay typically 13% above single crystals' measured values and 50% above polycrystals', and one in ten was off by a factor of 2. None of those was a metal or a magnet, or held hydrogen."}, "notes": ["The conductivity is a mean over directions, for the perfect lattice as it is at 0 K, whether or not that survives to this temperature.", "The force constants were fitted to the forces in 72 randomly displaced supercells, with Born charges found by perturbation theory with PBEsol+U, on the crystal as relaxed in that, with a U of 2.8 eV on Cr and 3.5 eV on Fe.", "The forces are those of the ferrimagnetic state that was calculated, at 0 K. Heat that the spins carry is left out, and so is their scattering of phonons. That scattering would lower the lattice's part, above all where the spins are disordered. In our test at 300 K, MnF₂, MnO and MnTe, and NiO and Fe₂O₃ with a U, came out at 0.7 to 1.4 times their measured conductivities, but Cr₂O₃ at 3.4 times.", "The strongest bonds set the cubic forces' share, which says little of a loosely held atom.", "The carriers' medians are weighted by the heat that each mode carries, and that of the free path needn't be the product of the other two. These medians follow whichever modes still carry the heat, so more scattering can raise them.", "Branches are counted from the lowest at each wavevector.", "The phonons' mesh has 490 wavevectors, and a listed mode's share of the heat is that of all its equivalent wavevectors together. The modes nearest Γ also stand for the longer waves that the mesh misses, so their shares, and those of the lowest frequencies, depend on the mesh. The four-phonon rates are sampled at random, so the lifetime and share of a mode that is scattered mostly that way can be far off.", "Tunnelling between branches is in the conductivity, and is left out of the shares of the heat and of the medians.", "The grains' walls are taken to scatter every phonon. The values by axis within one grain have the bulk crystal's tunnelling.", "The heat capacity and the diffusivity too are the vibrations' alone.", "Wavevectors q are in the reciprocal axes of the conventional cell.", "The remaining notes are on the crystal's structure and ground state.", "In our tests on oxides, the gap in r²SCAN with a U missed measured ones by 0.5 eV on average, and was about as often too wide as too narrow.", "r²SCAN+U can choose the wrong magnetic order, or give one to a crystal that really has none.", "With a U, an order of the d orbitals can distort a crystal far more than it really does."], "caution": "The crystal's structure or ground state is in some doubt; see the notes after the results.", "values": {"conductivity_W_per_m_K": 8.4, "conductivity_by_axis_W_per_m_K": {"a": 8.4, "b": 8.4, "c": 8.2}, "isotopically_pure_conductivity_W_per_m_K": 8.4, "conductivity_in_100_nm_grains_W_per_m_K": 5.6, "conductivity_by_axis_within_one_100_nm_grain_W_per_m_K": {"a": 5.7, "b": 5.7, "c": 5.5}, "frequency_below_which_heat_is_carried_in_100_nm_grains_cm-1": {"50%": 103, "90%": 312}, "percent_of_heat_by_the_lowest_three_branches_in_100_nm_grains": 57, "lattice_thermal_diffusivity_mm2_per_s": 2.3, "isochoric_heat_capacity_MJ_per_m3_K": 3.6, "heat_carriers": {"median_free_path_nm": 36, "median_speed_km_per_s": 3.7, "median_lifetime_ps": 7.4, "percent_of_heat_capacity_that_carries_half_the_heat": 0.58}, "frequency_below_which_heat_is_carried_cm-1": {"50%": 73, "90%": 271}, "percent_of_heat_by_frequency_cm-1": {"0 to 50": 27, "50 to 100": 38, "100 to 150": 8, "150 to 200": 4, "200 to 250": 9, "250 to 300": 7, "300 to 350": 3, "over 350": 4}, "percent_of_heat_by_branch": {"1": 20, "2": 33, "3": 19, "4": 1, "5": 1, "6": 1, "7 to 42": 25}, "modes_that_carry_the_most_heat": [{"branch": 3, "at": "q = (1/7, 0, 0)", "equivalent_wavevectors": 4, "frequency_cm-1": 62, "speed_km_per_s": 7.5, "lifetime_ps": 24, "percent_of_heat": 7.3}, {"branch": 2, "at": "q = (1/7, 0, 0)", "equivalent_wavevectors": 4, "frequency_cm-1": 34, "speed_km_per_s": 4.2, "lifetime_ps": 63, "percent_of_heat": 6.2}, {"branch": 2, "at": "q = (1/7, 1/7, 0)", "equivalent_wavevectors": 4, "frequency_cm-1": 50, "speed_km_per_s": 4.2, "lifetime_ps": 43, "percent_of_heat": 3.5}, {"branch": 2, "at": "q = (1/7, 0, 1/5)", "equivalent_wavevectors": 8, "frequency_cm-1": 42, "speed_km_per_s": 3.6, "lifetime_ps": 28, "percent_of_heat": 3.3}, {"branch": 3, "at": "q = (1/7, 0, 1/5)", "equivalent_wavevectors": 8, "frequency_cm-1": 88, "speed_km_per_s": 7.3, "lifetime_ps": 6.6, "percent_of_heat": 3.3}, {"branch": 1, "at": "q = (0, 0, 1/5)", "equivalent_wavevectors": 2, "frequency_cm-1": 33, "speed_km_per_s": 4.1, "lifetime_ps": 70, "percent_of_heat": 3.2}, {"branch": 2, "at": "q = (0, 0, 1/5)", "equivalent_wavevectors": 2, "frequency_cm-1": 33, "speed_km_per_s": 4.1, "lifetime_ps": 70, "percent_of_heat": 3.2}, {"branch": 1, "at": "q = (1/7, 1/7, 0)", "equivalent_wavevectors": 4, "frequency_cm-1": 48, "speed_km_per_s": 4.0, "lifetime_ps": 37, "percent_of_heat": 2.8}], "heat_capacity_weighted_anharmonic_linewidth_percent_of_frequency": 2.2, "cubic_forces_at_classical_thermal_displacements_percent_of_harmonic": 21, "four_phonon_percent_of_heat_carrying_phonons_scattering": 16, "tunnelling_percent_of_conductivity": 8}, "structure": {"origin_choice": 2, "cell": {"a": 5.895, "c": 8.522}, "sites": [["Fe", "4a", 0, 0.75, 0.125], ["Cr", "8d", 0, 0, 0.5], ["O", "16h", 0, 0.0228, 0.2658]], "relaxed_in": "r²SCAN+U (U = 2.5 eV on Fe and 1 eV on Cr)", "starting_structure": "a measured one from the Crystallography Open Database"}, "ground_state": {"method": "r²SCAN+U", "program": "dft", "energy_above_hull_meV_per_atom": 0, "magnetic_order": "ferrimagnetic"}, "notes_on_the_results": {"notes": ["The conductivity would be 20% higher without four-phonon scattering, and unchanged in the relaxation-time approximation.", "Our own correction for the longest sound waves, which phono3py's mesh samples poorly, gives 16% of the conductivity.", "Tunnelling isn't calculated again for the mean values without four-phonon scattering, with one isotope of each element and in grains, but is held at 0.63 W/(m K).", "By the fitted force constants, the lowest optical mode at Γ is 153 cm⁻¹, moving the atoms mostly perpendicular to c, with 65% of its kinetic energy on Fe, 19% on Cr and 16% on O; and the lowest mode of the waves that double the cell, at q = (1/2, 0, 1/2), is 86 cm⁻¹, moving the atoms mostly perpendicular to c, with 43% of its kinetic energy on Cr, 33% on Fe and 24% on O.", "A separate calculation of its harmonic spectrum, by frozen waves, found no imaginary mode at its own wavevectors.", "The remaining notes are on the crystal's structure and ground state.", "The crystal's relaxation began in space group Fd-3m with 14 atoms in the primitive cell, and didn't keep that symmetry.", "Learned potentials relaxed some other structures of this formula and put them higher, and DFT didn't calculate them, so one may still be lower.", "The lowest calculated mixture of competing phases rests on the fitted energy of Fe, with which that metal's compounds are usually off by 0.1 eV for each of its atoms, and seldom by over 0.3. Alloys and other metal-rich compounds of Fe are left out in r²SCAN+U, and one of them might lower the mixture."]}, "run_times": {"this_property": ["Drawing of randomly displaced supercells: 2 s on 4 vCPUs (Intel Xeon).", "r²SCAN+U single point, 72 runs (spin-polarised): from 18 s (56 atoms, 4 k-points) to 2.3 min (70 atoms, 2×2×2 k-mesh) on 16 vCPUs (AMD EPYC), summing to 57 min.", "r²SCAN+U single point, 4 runs (42 atoms, spin-polarised): from 24 s (4 k-points) to 54 s (6 k-points) on 4 vCPUs (AMD EPYC), summing to 2.5 min.", "PBEsol+U single point, 4 runs (14 atoms, 75 k-points, spin-polarised): from 5 s (light settings) to 8 s on 4 vCPUs (AMD EPYC), summing to 26 s.", "PBEsol+U search for the lowest filling of the orbitals, 2 runs (14 atoms, 16 k-points, spin-polarised, light settings): 3 to 11 s each on 4 vCPUs (AMD EPYC).", "PBEsol+U relaxation (14 atoms, 75 k-points, spin-polarised, 6 steps): 10 s on 4 vCPUs (AMD EPYC).", "PBEsol+U relaxation (14 atoms, 245 k-points, spin-polarised, 2 steps): 9 s on 16 vCPUs (AMD EPYC).", "PBEsol+U single point with band energies, 4 runs (14 atoms, 245 k-points, spin-polarised): from 7 s (bands at 7 k-points) to 15 s (bands at 61 k-points) on 4 vCPUs (AMD EPYC), summing to 42 s.", "PBEsol+U DFPT permittivity and Born charges with their ground state (14 atoms, 5×5×5 k-mesh, spin-polarised): 2.2 min on 16 vCPUs (AMD EPYC).", "phono3py and FourPhonon, phonon Boltzmann transport with three-phonon scattering and randomly sampled four-phonon processes, after a fit of force constants to given forces (14 atoms, 490 three-phonon q-points): 2.5 min on 16 vCPUs (Intel Xeon).", "Together these used 17 vCPU-hours."]}}